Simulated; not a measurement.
{"formula": "ZnSO4·H2O", "space_group": "C2/c", "property": "surface energy and band edges", "of": {"face": "(0 1 1)", "termination": "O, with 2 O at 1.20 Å beneath it as cut"}, "method": {"name": "r²SCAN on a slab, with HSE06 for the band edges that are marked so", "program": "dft", "known_error": "In our tests on ten faces, ionisation energies were on average 0.4 eV off in HSE06 and 0.8 in r²SCAN, and up to 1.1 and 1.7 too low (MgO), and seven faces' affinities 0.3 and 0.4 eV off on average, and up to 0.9 and 1.2; the surface energy is untested."}, "notes": ["The band edges are the crystal's own, and leave out the face's states in the gap.", "The cut isn't flat, but goes round some atoms.", "The cut breaks 8.6 Zn–O (2.05 to 2.16 Å) bonds per nm², for the two new faces together.", "The slab is bare and stoichiometric. A learned potential (PET-OMat) chose its cut and starting positions, from which r²SCAN relaxed it, with its middle held. A reconstruction may have been missed.", "The remaining notes are on the crystal's structure and ground state.", "The gap in r²SCAN is typically 20 to 30% too narrow, by our tests."], "caution": "Some of these results are doubtful; see the notes after them.", "structure": {"cell": {"a": 6.822, "b": 7.713, "c": 7.497, "beta": 116.1}, "sites": [["Zn", "4c", 0.25, 0.25, 0], ["H", "8f", 0.0878, 0.0415, 0.7056], ["S", "4e", 0, 0.4103, 0.25], ["O", "4e", 0, 0.8837, 0.25], ["O", "8f", 0.0179, 0.3016, 0.0968], ["O", "8f", 0.1975, 0.4771, 0.8408]], "relaxed_in": "r²SCAN", "starting_structure": "a measured one from the Crystallography Open Database", "slab": {"atoms": 126, "thickness_A": 17.8, "surface_cell": {"a": 6.82, "b": 10.76, "gamma": 107.9}}}, "values": {"surface_energy_J_per_m2": 0.41, "ionisation_energy_eV": 8.06, "electron_affinity_eV": 2.81, "ionisation_energy_hse06_eV": 9.02, "electron_affinity_hse06_eV": 2.39, "gap_at_face_eV": 4.82, "filled_surface_states_above_valence_top_eV": 0.32, "empty_surface_states_below_conduction_bottom_eV": 0.1, "tensile_surface_stress_averaged_over_directions_N_per_m": 0.9, "outer_atoms_move_out_from_slab_middle_A": {"O": -0.1}}, "ground_state": {"method": "r²SCAN", "program": "dft", "energy_above_hull_meV_per_atom": 0, "magnetic_order": "none"}, "notes_on_the_results": {"notes": ["Relaxing moves H atoms by up to 1.5 Å, so the values are of a face that has rearranged, and may no longer end as it was cut."]}, "run_times": {"this_property": ["The learned potential PET-OMat, first guess at the structure, which DFT may not use (18 atoms): 9 s on 4 vCPUs (Intel Xeon).", "The learned potential PET-OMat, screening and relaxations of candidate slabs, 3 runs (at most 128 atoms): from 2.7 min (1 face) to 13 min (12 faces) on 16 vCPUs (AMD EPYC), summing to 19 min.", "r²SCAN relaxation in a fixed cell, 8 runs (cell with vacuum): from 16 s (54 atoms, 9 k-points, 5 steps) to 72 s (90 atoms, 6 k-points, 12 steps) on 16 vCPUs (AMD EPYC), summing to 5.7 min.", "r²SCAN single point, 10 runs (cell with vacuum): from 13 s (54 atoms, 6 k-points) to 33 s (126 atoms, 6 k-points) on 16 vCPUs (AMD EPYC), summing to 3.3 min.", "r²SCAN single point, 5 runs: from 11 s (18 atoms, 63 k-points) to 37 s (54 atoms, 4 k-points, cell with vacuum) on 4 vCPUs (AMD EPYC), summing to 99 s.", "r²SCAN single point with band energies, 4 runs (cell with vacuum): from 44 s (90 atoms, 9 k-points, bands at 20 k-points) to 71 s (126 atoms, 6 k-points, bands at 17 k-points) on 16 vCPUs (AMD EPYC), summing to 4.0 min.", "r²SCAN single point with band energies, 2 runs (18 atoms, bands at 1 k-point): 7 s (30 k-points) and 7 s (45 k-points) on 4 vCPUs (AMD EPYC).", "HSE06 single point with band energies (18 atoms, 30 k-points, bands at 1 k-point): 8 s on 16 vCPUs (AMD EPYC).", "HSE06 single point, 4 runs (cell with vacuum): from 32 s (54 atoms, 4 k-points) to 80 s (90 atoms, 4 k-points) on 16 vCPUs (AMD EPYC), summing to 3.4 min.", "Together these used 9.7 vCPU-hours.", "These runs were for 4 cuts of its faces together."]}}